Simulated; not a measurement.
{"formula": "KHC4O4Cl2", "space_group": "P1", "property": "relaxed structure and formation energy", "method": {"name": "r²SCAN", "program": "dft", "known_error": "On oxides and halides in our tests, it missed measured formation enthalpies by 0.07 eV per atom and volumes by 1% on average. Its competing phases and elements may have used one too. Put on one zero, their energies agreed within 0.13 meV per atom in nine of ten, but about one magnetic run in fifty ended in another state."}, "notes": ["The hull is built from a list of measured and predicted phases of these elements, in the same method. Most of those were relaxed by a learned potential and then loosely by DFT, which in a few left the potential's cell as it was.", "A label such as K1 counts that element's sites, in the structure's order.", "The formation energy is relative to bcc K, H₂ molecules, graphite, O₂ molecules and Cl₂ molecules.", "Our list of phases has no other structure of this formula, so none was compared.", "The gap in r²SCAN is typically 20 to 30% too narrow, by our tests."], "structure": {"cell": {"a": 5.086, "b": 7.863, "c": 8.936, "alpha": 81.29, "beta": 84.57, "gamma": 89.57}, "sites": [["K", "1a", 0, 0, 0], ["K", "1a", 0.3991, 0.3066, 0.7583], ["H", "1a", 0.2245, 0.6564, 0.8742], ["H", "1a", 0.6985, 0.1508, 0.3627], ["C", "1a", 0.5009, 0.387, 0.1943], ["C", "1a", 0.5196, 0.7957, 0.7498], ["C", "1a", 0.5527, 0.2074, 0.1601], ["C", "1a", 0.6453, 0.5259, 0.1319], ["C", "1a", 0.756, 0.7854, 0.6394], ["C", "1a", 0.8463, 0.1087, 0.6036], ["C", "1a", 0.8855, 0.5167, 0.0202], ["C", "1a", 0.8986, 0.9252, 0.5756], ["O", "1a", 0.4034, 0.6479, 0.7989], ["O", "1a", 0.4471, 0.9336, 0.7876], ["O", "1a", 0.4712, 0.1573, 0.05], ["O", "1a", 0.6738, 0.1043, 0.2592], ["O", "1a", 0.7247, 0.2031, 0.5053], ["O", "1a", 0.9336, 0.1563, 0.7153], ["O", "1a", 0.9537, 0.3736, 0.9892], ["O", "1a", 0.9973, 0.6607, 0.9678], ["Cl", "1a", 0.1684, 0.9119, 0.4482], ["Cl", "1a", 0.2301, 0.3946, 0.3223], ["Cl", "1a", 0.5629, 0.7249, 0.1795], ["Cl", "1a", 0.8376, 0.5851, 0.5934]], "relaxed_in": "r²SCAN", "before_relaxation": {"source": "a measured one from the Crystallography Open Database", "space_group": "P1", "cell": {"a": 5.031, "b": 7.827, "c": 8.835, "alpha": 81.24, "beta": 85.17, "gamma": 89.16}, "sites": [["K", "1a", 0, 0, 0], ["K", "1a", 0.3964, 0.3116, 0.7518], ["H", "1a", 0.1761, 0.6634, 0.8848], ["H", "1a", 0.6903, 0.1653, 0.3611], ["C", "1a", 0.4952, 0.3881, 0.1866], ["C", "1a", 0.5164, 0.7953, 0.7413], ["C", "1a", 0.5475, 0.2054, 0.1543], ["C", "1a", 0.6408, 0.527, 0.1237], ["C", "1a", 0.7556, 0.7846, 0.6281], ["C", "1a", 0.8489, 0.1062, 0.5975], ["C", "1a", 0.88, 0.5163, 0.0105], ["C", "1a", 0.9012, 0.9235, 0.5652], ["O", "1a", 0.4012, 0.6493, 0.7908], ["O", "1a", 0.4476, 0.9353, 0.7781], ["O", "1a", 0.4629, 0.1579, 0.0417], ["O", "1a", 0.6729, 0.1057, 0.2539], ["O", "1a", 0.7235, 0.2059, 0.4979], ["O", "1a", 0.9335, 0.1537, 0.7101], ["O", "1a", 0.9488, 0.3763, 0.9737], ["O", "1a", 0.9952, 0.6623, 0.961], ["Cl", "1a", 0.1714, 0.9109, 0.4354], ["Cl", "1a", 0.225, 0.4007, 0.3164], ["Cl", "1a", 0.5623, 0.727, 0.1734], ["Cl", "1a", 0.8341, 0.5846, 0.5784]]}}, "values": {"formation_energy_eV_per_atom": -0.916, "energy_above_hull_meV_per_atom": 246, "cohesive_energy_eV_per_atom": 4.88, "band_gap_eV": 3.48, "gap_is_direct": true, "least_direct_gap_eV": 3.48, "density_g_per_cm3": 2.11, "volume_Å3_per_atom": 14.65, "magnetic_order": "none", "dimensions_of_bonding": 3, "is_polar": true, "nearest_neighbours_Å": {"H–O": 1.06, "C–O": 1.22, "C–C": 1.34, "C–Cl": 1.71, "K–O": 2.7}, "neighbours": {"K1 and K2": "7 O at 2.70 to 3.02 Å and 1 Cl at 3.23 to 3.25 Å [1 more Cl at 3.85 to 3.90 Å]", "H1 and H2": "2 O (1 at 1.06 to 1.09 and 1 at 1.36 to 1.42 Å) (176 to 178° apart)", "C1, C4 and C8": "2 C (1 at 1.34 and 1 at 1.51 to 1.52 Å) (123 to 126° apart) and 1 Cl at 1.71 to 1.72 Å", "C2, C3, C6 and C7": "2 O at 1.22 to 1.30 Å (121 to 127° apart) and 1 C at 1.49 to 1.52 Å", "C5": "2 C at 1.34 and 1.49 Å (122° apart) and 1 Cl at 1.73 Å", "O1 and O4": "1 H at 1.06 to 1.09 Å, 1 C at 1.30 Å and 1 K at 2.76 to 2.94 Å", "O2 and O7": "1 C at 1.23 to 1.24 Å and 2 K at 2.92 to 3.02 Å", "O3 and O6": "1 C at 1.22 to 1.24 Å and 3 K at 2.70 to 2.98 Å", "O5 and O8": "1 C at 1.27 Å, 1 H at 1.36 to 1.42 Å and 1 K at 2.73 to 2.89 Å", "Cl1 and Cl2": "1 C at 1.71 Å", "Cl3 and Cl4": "1 C at 1.72 to 1.73 Å and 1 K at 3.23 to 3.25 Å"}, "shortest_distances_of_other_pairs_Å": {"K–C": 3.08, "K–K": 3.5}, "lowest_mixture_of_other_formulas": [{"formula": "CO2", "space_group": "Pa-3", "share_of_atoms": 0.5, "formation_energy_eV_per_atom": -1.365, "structure_is_from": "the Materials Project"}, {"formula": "KHCl2", "space_group": "I4/mcm", "share_of_atoms": 0.333, "formation_energy_eV_per_atom": -1.44, "structure_is_by_analogy": true}, {"formula": "C", "share_of_atoms": 0.167}], "energy_above_that_mixture_meV_per_atom": 246}, "measured": ["Measured at 90 K: a = 5.031 Å, b = 7.827 Å, c = 8.835 Å, α = 81.24°, β = 85.17° and γ = 89.16° (Olovsson et al., Acta Crystallographica B, 2002; COD 2103333). The relaxed volume is 2.6% larger. In the measured cell, the relaxed fractional coordinates put every atom but H within 0.08 Å of its measured place, and every H within 0.29 Å. A measured place of H is often rough, above all where it was found with X-rays, which hardly see H and put it too near the atom that it is bonded to.", "Measured: volume 14.28 Å³/atom (90 K, diffraction).", "Measured: volume 14.58 Å³/atom (295 K, diffraction).", "Measured: volume 14.36 Å³/atom (170 K, diffraction)."], "notes_on_the_results": {"notes": ["DFT reaches this structure both by itself and after a learned potential has taken the relaxation's first steps. No distortion of lower symmetry was looked for, except any that an order of spins or orbitals brings, so the crystal may be unstable against one.", "No moments survive from a start with parallel spins.", "The band gap is direct, at the zone-boundary point k = (0.5, 0, 0.5). The valence bands are as high at the zone-boundary point k = (0.5, 0, 0), to within 0.01 eV. Here k is in the reciprocal axes of the conventional cell."]}, "run_times": {"relaxation_and_ground_state": ["The learned potential PET-MAD, first guess at the structure, which DFT may not use (24 atoms): 15 s on 4 vCPUs (Intel Xeon).", "r²SCAN single point, 3 runs (24 atoms): from 14 s (30 k-points, spin-polarised) to 18 s (120 k-points) on 16 vCPUs (AMD EPYC), summing to 46 s.", "r²SCAN relaxation, 2 runs (24 atoms, 14 steps): 31 s (24 k-points) and 35 s (30 k-points) on 16 vCPUs (AMD EPYC).", "r²SCAN single point with band energies, 3 runs (24 atoms, 30 k-points): from 14 s (bands at 30 k-points) to 25 s (bands at 111 k-points) on 16 vCPUs (AMD EPYC), summing to 56 s.", "Together these used 46 vCPU-minutes."]}}